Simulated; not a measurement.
{"material": "amorphous As₆Se₆₈S₂₆", "family": "infrared chalcogenide glasses", "design": {"base": "Se", "second": "S", "second_percent": 26, "third": "As", "third_percent": 6, "fourth": null, "fourth_percent": 0}, "nominal_atomic_percent": {"As": 6.0, "S": 26.0, "Se": 68.0}, "method": "One cell of this glass, which learned potentials quenched from the melt and DFT then relaxed. One cell's values scatter about the glass's. The melts were cooled under a load, which was chosen to bring six trial glasses near their measured densities. So fast a quench leaves more disorder than a real glass has, and the composition may really crystallise or unmix. VASP then calculated the cells in r²SCAN+rVV10 at one k-point, without spin. A cell counts as relaxed if no force is over 0.15 eV/Å. A learned potential proposes how the ions follow a strain or a field, and directions in which it slides are pinned. That can leave one cell's modulus a fifth too high. The moduli are Voigt's averages, an upper bound. Neighbours are counted within 0.4 Å of the sum of their covalent radii but not across four-membered rings, and their means are over the atoms. The mean bond length averages each kind of bond's median. The formation energy is from the elements' crystals and molecules, whose runs had their own cutoff and k-meshes, with no correction. The electrons' responses are plain r²SCAN's. The spectrum is of independent electrons on a finer mesh, with the empty bands raised by HSE06's shift. Tauc's line is fitted where α is 100,000 to 400,000 per cm. The index is at 1550 nm, from that spectrum alone. The index leaves out the defects' absorption, below the Tauc gap or under 0.25 eV in r²SCAN. A nearly gapless cell's index can be a fifth from the others'.", "check_against_measurements": {"summary": "Against measurements on chalcogenide films and glasses, this method's mean error, and its root-mean-square error in a change, were: density 3% low and 4% (32 cases, and 1 with no value); Young's modulus 14% low and 20% (32 cases); index 7% high and 11% (18 cases); dielectric constant κ 4% high and 24% (8 cases, and 2 with no value); Tauc gap 22% low and 29% (27 cases). Over amorphous materials of all sorts, they were 1% high and 2% for 50 bond lengths, and 1% high and 13% for 53 coordination numbers. Between like materials the Tauc gap did no better than predicting no change. There were too few cases to judge dielectric constant κ. No formation energy or thermal conductivity was compared.", "properties": {"density": {"bar": "met", "least_change_taken_as_resolved": "10%"}, "Young's modulus": {"bar": "missed, with an error in a change of 20%, against a bar of 13% and 44% for predicting no change", "least_change_taken_as_resolved": "22%"}, "refractive index": {"bar": "missed, with an error in a change of 11%, against a bar of 3.5% and 22% for predicting no change", "least_change_taken_as_resolved": "13%"}, "mean bond length": {"bar": "missed, with an error in a change of 2.7% among films, against a bar of 2% and 22% for predicting no change", "least_change_taken_as_resolved": "4%"}, "mean coordination number": {"bar": "missed, with an error in a change of 13% (15% among films), against a bar of 10% and 69% for predicting no change", "least_change_taken_as_resolved": "17%"}}, "failed": {"Tauc gap, between like materials": "an error in a change of 29%, against a bar of 9% and 24% for predicting no change"}}, "atoms_in_the_cell": {"As": 6, "S": 26, "Se": 68}, "density_g_per_cm3": 3.702, "youngs_modulus_gpa": 11.245, "mean_coordination": 2.06, "mean_bond_length_angstrom": 2.297, "formation_energy_ev_per_atom": 0.08, "static_dielectric_constant": 7.111, "refractive_index": 2.507, "tauc_gap_ev": 1.511, "bulk_modulus_gpa": 9.695, "shear_modulus_gpa": 4.303, "electronic_dielectric_constant": 6.231, "hse06_gap_between_levels_at_gamma_ev": 1.968, "failures": [], "structure_from_the_learned_potential": {"cubic_cell_side_angstrom": 14.319, "positions_angstrom": {"As": [[1.528, 9.049, 1.147], [11.705, 3.498, 8.26], [13.498, 3.838, 3.194], [7.07, 0.385, 6.517], [11.837, 7.694, 12.258], [2.179, 8.283, 12.607]], "S": [[0.943, 7.239, 14.219], [10.072, 8.568, 11.175], [7.282, 3.971, 2.216], [11.234, 10.1, 3.816], [13.842, 4.814, 11.889], [4.589, 5.851, 4.729], [11.318, 3.012, 10.404], [10.396, 9.971, 0.104], [13.353, 12.444, 2.281], [7.924, 1.972, 9.683], [4.404, 6.011, 2.774], [13.54, 7.752, 3.396], [9.227, 5.242, 13.964], [9.257, 0.671, 10.523], [11.783, 8.503, 0.095], [13.997, 13.157, 7.793], [0.529, 13.691, 13.955], [11.989, 1.096, 4.971], [11.677, 13.059, 1.32], [13.154, 0.278, 9.014], [6.891, 7.247, 11.599], [2.755, 9.739, 9.487], [5.001, 12.255, 9.659], [0.362, 10.45, 14.011], [6.617, 2.543, 11.156], [1.71, 12.003, 13.89]], "Se": [[11.339, 4.9, 2.958], [9.188, 10.975, 4.103], [3.702, 14.107, 1.523], [10.434, 13.931, 4.616], [13.574, 4.031, 5.647], [1.747, 8.135, 5.961], [13.741, 6.525, 8.396], [0.445, 2.153, 6.295], [12.738, 2.12, 13.918], [4.959, 1.062, 11.137], [4.129, 4.965, 12.892], [2.526, 3.297, 12.56], [5.94, 2.324, 1.552], [10.521, 11.802, 9.644], [5.923, 5.403, 9.114], [1.677, 6.614, 7.716], [3.371, 6.59, 11.386], [13.487, 9.163, 11.269], [12.952, 13.681, 10.979], [8.24, 8.465, 6.345], [10.244, 8.753, 7.46], [13.696, 4.27, 14.034], [3.675, 9.065, 0.031], [6.47, 8.795, 3.061], [11.899, 6.659, 4.417], [6.05, 12.333, 13.002], [7.02, 12.254, 6.529], [3.266, 4.266, 1.794], [2.588, 3.085, 6.96], [2.515, 2.806, 3.549], [6.614, 10.366, 1.453], [7.226, 8.553, 13.279], [11.741, 5.059, 11.264], [12.686, 11.661, 4.29], [5.114, 0.909, 5.19], [5.741, 3.815, 7.343], [11.336, 11.864, 13.787], [7.348, 0.381, 1.438], [4.839, 12.192, 7.463], [8.455, 11.888, 2.133], [4.769, 10.167, 10.387], [7.601, 10.733, 12.205], [0.678, 0.297, 11.986], [4.78, 11.92, 4.247], [1.843, 1.193, 2.024], [1.183, 6.962, 3.976], [10.635, 2.222, 0.667], [8.922, 6.812, 10.565], [6.612, 4.722, 5.419], [1.738, 12.988, 8.553], [10.714, 11.09, 7.409], [7.276, 5.517, 0.666], [7.559, 14.117, 13.511], [12.893, 1.531, 2.949], [9.207, 3.132, 13.36], [13.163, 8.71, 8.984], [8.474, 12.907, 10.048], [5.105, 7.291, 7.959], [9.412, 3.555, 5.975], [3.182, 2.429, 10.48], [3.127, 12.069, 2.468], [10.157, 1.826, 7.424], [6.692, 8.945, 8.111], [8.35, 0.883, 4.512], [10.061, 5.207, 7.602], [1.522, 11.366, 10.283], [4.655, 9.651, 4.493], [3.59, 0.976, 7.023]]}}, "structure_relaxed_by_dft": {"cubic_cell_side_angstrom": 14.397, "positions_angstrom": {"As": [[1.365, 9.696, 0.46], [11.521, 3.322, 8.477], [13.972, 3.903, 3.905], [7.143, 0.282, 6.405], [11.795, 8.233, 11.929], [2.285, 8.2, 12.296]], "S": [[0.491, 7.929, 13.713], [9.801, 8.497, 10.819], [7.735, 3.345, 1.961], [12.482, 9.922, 2.608], [13.891, 4.81, 12.091], [5.179, 6.24, 4.346], [11.044, 3.196, 10.686], [10.3, 10.895, 13.79], [13.86, 12.864, 1.752], [7.444, 2.149, 10.289], [4.583, 5.528, 2.52], [0.192, 7.988, 4.101], [8.989, 4.259, 13.219], [9.042, 0.862, 10.403], [11.535, 9.266, 13.933], [13.341, 12.468, 7.555], [0.375, 14.207, 13.259], [12.104, 1.057, 5.656], [11.991, 13.551, 1.242], [12.315, 13.992, 8.454], [7.064, 6.734, 12.067], [1.82, 10.77, 9.729], [4.951, 12.145, 9.368], [0.752, 10.939, 12.974], [6.548, 2.196, 12.121], [1.758, 12.713, 12.868]], "Se": [[12.06, 5.403, 3.586], [10.798, 9.633, 3.985], [3.478, 0.024, 1.221], [10.613, 14.069, 4.896], [14.226, 4.308, 6.305], [2.172, 8.754, 6.903], [13.937, 6.879, 8.833], [0.485, 2.256, 7.203], [13.237, 2.64, 0.508], [4.981, 0.618, 12.138], [3.824, 4.78, 13.511], [2.387, 2.932, 13.414], [6.274, 1.654, 1.703], [9.483, 11.672, 9.836], [6.226, 4.959, 8.764], [1.873, 7.346, 8.734], [3.216, 6.09, 11.666], [12.799, 10.001, 10.652], [12.19, 13.755, 10.648], [7.584, 8.823, 6.263], [9.679, 8.954, 7.281], [13.747, 4.853, 14.287], [3.584, 8.952, 14.202], [6.648, 8.689, 2.649], [12.849, 7.006, 5.113], [5.831, 11.697, 13.47], [7.04, 12.188, 6.268], [2.515, 4.762, 2.734], [2.738, 2.592, 7.837], [2.819, 2.724, 3.914], [7.741, 10.489, 1.817], [7.59, 8.29, 13.413], [11.827, 5.158, 11.333], [13.618, 11.595, 3.536], [5.142, 0.811, 5.191], [5.981, 3.682, 6.776], [11.56, 12.712, 13.639], [7.59, 14.087, 1.451], [4.88, 11.959, 7.099], [9.194, 11.281, 3.548], [4.045, 10.397, 10.226], [6.955, 10.245, 12.082], [13.981, 0.762, 11.448], [4.966, 11.924, 3.684], [1.83, 1.024, 2.671], [2.026, 7.269, 5.066], [11.023, 2.707, 1.29], [8.848, 6.603, 10.477], [6.924, 5.006, 5.119], [1.025, 13.208, 7.33], [10.243, 11.225, 7.605], [7.348, 4.758, 0.392], [7.593, 13.367, 13.628], [13.208, 1.622, 3.803], [9.669, 2.311, 13.799], [12.797, 8.873, 8.582], [7.893, 13.348, 9.832], [4.961, 6.829, 8.049], [9.836, 3.86, 5.976], [3.111, 1.845, 11.454], [3.375, 12.207, 1.83], [9.475, 2.236, 7.736], [6.251, 8.729, 8.22], [8.56, 0.806, 4.478], [10.531, 5.432, 7.648], [1.59, 12.913, 9.623], [4.757, 9.683, 3.953], [3.846, 0.606, 7.214]]}}, "run_times": ["melt and quench on a learned NEP in LAMMPS, and an anneal on PET-MAD-S 1.6, 6 runs (100 atoms): 668 to 1,031 s each on 4 vCPUs (AMD EPYC, Intel Xeon).", "r²SCAN+rVV10 relaxation in VASP, 6 runs (100 atoms): 911 to 3,274 s each on 16 vCPUs (AMD EPYC, Intel Xeon).", "r²SCAN response to a field in VASP, with no result, 2 runs: 160 to 6,026 s each on 16 vCPUs (AMD EPYC).", "r²SCAN+rVV10 elastic constants in VASP, 5 runs (100 atoms): 1,025 to 2,271 s each on 16 vCPUs (AMD EPYC, Intel Xeon).", "HSE06 levels in VASP, 4 runs (100 atoms): 194 to 1,379 s each on 16 vCPUs (AMD EPYC, Intel Xeon).", "r²SCAN optical spectrum in VASP, 4 runs (100 atoms): 818 to 1,183 s each on 16 vCPUs (AMD EPYC).", "r²SCAN response to a field in VASP, 2 runs (100 atoms): 1,412 to 2,780 s each on 16 vCPUs (AMD EPYC, Intel Xeon).", "r²SCAN+rVV10 force constants in VASP, 2 runs (100 atoms): 685 to 1,378 s each on 16 vCPUs (Intel Xeon).", "r²SCAN+rVV10 elastic constants in VASP, with no result: 411 s on 16 vCPUs (AMD EPYC)."]}